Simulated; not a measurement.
{"formula": "BaYTe2F", "space_group": "P4/mmm", "property": "lattice thermal conductivity", "of": {"temperature_K": 300}, "method": {"name": "the phonons' Boltzmann equation with three-phonon, four-phonon and isotope scattering, and wave-like tunnelling between branches, on forces from r²SCAN+rVV10", "program": "The DFT code, phono3py 4.13 and FourPhonon 1.3, with our own scripts for the force constants", "known_error": "In our test of r²SCAN near 300 K on 44 crystals that are bonded in three dimensions, it lay typically 13% above single crystals' measured values and 50% above polycrystals', and one in ten was off by a factor of 2."}, "notes": ["The crystal is taken as perfectly ordered, and any mixing of its elements on one kind of site, as in a solid solution, would usually lower the conductivity, and greatly if their masses differ widely.", "The conductivity is a mean over directions, for the perfect lattice as it is at 0 K, whether or not that survives to this temperature.", "The force constants were fitted to the forces in 102 randomly displaced supercells, with Born charges found by perturbation theory with r²SCAN.", "The strongest bonds set the cubic forces' share, which says little of a loosely held atom.", "The carriers' medians are weighted by the heat that each mode carries, and that of the free path needn't be the product of the other two. These medians follow whichever modes still carry the heat, so more scattering can raise them.", "The carriers' speed along a direction is only its part that way, and the figures that name no direction are of the mean.", "Branches are counted from the lowest at each wavevector.", "The phonons' mesh has 2,873 wavevectors, and a listed mode's share of the heat is that of all its equivalent wavevectors together. The modes nearest Γ also stand for the longer waves that the mesh misses, so their shares, and those of the lowest frequencies, depend on the mesh. The four-phonon rates are sampled at random, so the lifetime and share of a mode that is scattered mostly that way can be far off.", "Tunnelling between branches is in the conductivity, and is left out of the shares of the heat and of the medians.", "Wavevectors q are in the reciprocal axes of the conventional cell.", "The values leave out spin–orbit coupling.", "The remaining notes are on the crystal's structure and ground state.", "Without spin–orbit coupling, a narrow gap in r²SCAN+rVV10 of a compound of Sb, Te, Hg or Tl can be too wide as well as too narrow."], "structure": {"cell": {"a": 6, "c": 4.368}, "sites": [["Ba", "1a", 0, 0, 0], ["Y", "1d", 0.5, 0.5, 0.5], ["Te", "2e", 0, 0.5, 0.5], ["F", "1c", 0.5, 0.5, 0]], "relaxed_in": "r²SCAN+rVV10", "starting_structure": "a calculated one from the Alexandria database"}, "values": {"conductivity_W_per_m_K": 3.1, "conductivity_by_axis_W_per_m_K": {"a": 2.3, "b": 2.3, "c": 4.7}, "isotopically_pure_conductivity_W_per_m_K": 3.1, "conductivity_in_100_nm_grains_W_per_m_K": 2.7, "conductivity_by_axis_within_one_100_nm_grain_W_per_m_K": {"a": 2.0, "b": 2.0, "c": 4.2}, "frequency_below_which_heat_is_carried_in_100_nm_grains_cm-1": {"50%": 103, "90%": 182}, "percent_of_heat_by_the_lowest_three_branches_in_100_nm_grains": 16, "lattice_thermal_diffusivity_mm2_per_s": 2.5, "isochoric_heat_capacity_MJ_per_m3_K": 1.26, "heat_carriers": {"median_free_path_nm": 8.6, "median_speed_km_per_s": 3.5, "median_lifetime_ps": 2.2, "percent_of_heat_capacity_that_carries_half_the_heat": 5.3}, "heat_carriers_along_the_best_direction": {"median_speed_km_per_s": 6.4, "median_lifetime_ps": 2.2, "percent_of_heat_capacity_that_carries_half_the_heat": 1.7}, "heat_carriers_along_the_worst_direction": {"median_speed_km_per_s": 2.1, "median_lifetime_ps": 2.3, "percent_of_heat_capacity_that_carries_half_the_heat": 2.3}, "frequency_below_which_heat_is_carried_cm-1": {"50%": 101, "90%": 169}, "percent_of_heat_by_frequency_cm-1": {"0 to 25": 10, "25 to 50": 11, "50 to 75": 13, "75 to 100": 15, "100 to 125": 14, "125 to 150": 17, "150 to 175": 10, "175 to 200": 5, "200 to 225": 3, "over 225": 2}, "percent_of_heat_by_branch": {"1": 4, "2": 10, "3": 6, "4": 4, "5": 3, "6": 3, "7 to 15": 70}, "modes_that_carry_the_most_heat": [{"branch": 2, "at": "q = (1/13, 0, 0)", "equivalent_wavevectors": 4, "frequency_cm-1": 9, "speed_km_per_s": 2.1, "lifetime_ps": 340, "percent_of_heat": 3.4}, {"branch": 10, "at": "q = (5/13, 4/13, 3/17)", "equivalent_wavevectors": 16, "frequency_cm-1": 137, "speed_km_per_s": 7.2, "lifetime_ps": 2.5, "percent_of_heat": 0.7}, {"branch": 10, "at": "q = (6/13, 4/13, 3/17)", "equivalent_wavevectors": 16, "frequency_cm-1": 137, "speed_km_per_s": 7.2, "lifetime_ps": 2.5, "percent_of_heat": 0.7}, {"branch": 10, "at": "q = (6/13, 5/13, 3/17)", "equivalent_wavevectors": 16, "frequency_cm-1": 138, "speed_km_per_s": 7.2, "lifetime_ps": 2.5, "percent_of_heat": 0.7}, {"branch": 10, "at": "q = (5/13, 1/13, 3/17)", "equivalent_wavevectors": 16, "frequency_cm-1": 135, "speed_km_per_s": 7.2, "lifetime_ps": 2.4, "percent_of_heat": 0.7}, {"branch": 10, "at": "q = (6/13, 3/13, 3/17)", "equivalent_wavevectors": 16, "frequency_cm-1": 136, "speed_km_per_s": 7.2, "lifetime_ps": 2.4, "percent_of_heat": 0.7}, {"branch": 10, "at": "q = (5/13, 2/13, 3/17)", "equivalent_wavevectors": 16, "frequency_cm-1": 135, "speed_km_per_s": 7.2, "lifetime_ps": 2.3, "percent_of_heat": 0.7}, {"branch": 10, "at": "q = (5/13, 3/13, 3/17)", "equivalent_wavevectors": 16, "frequency_cm-1": 136, "speed_km_per_s": 7.2, "lifetime_ps": 2.3, "percent_of_heat": 0.7}], "heat_capacity_weighted_anharmonic_linewidth_percent_of_frequency": 3.7, "cubic_forces_at_classical_thermal_displacements_percent_of_harmonic": 20, "four_phonon_percent_of_heat_carrying_phonons_scattering": 20, "tunnelling_percent_of_conductivity": 5}, "ground_state": {"method": "r²SCAN+rVV10", "program": "dft", "energy_above_hull_meV_per_atom": 82, "magnetic_order": "none"}, "notes_on_the_results": {"notes": ["The conductivity would be 38% higher without four-phonon scattering, and 1% lower in the relaxation-time approximation.", "Our own correction for the longest sound waves, which phono3py's mesh samples poorly, gives 3% of the conductivity.", "The grains' walls are taken to scatter every phonon. The conductivity in grains includes 0.16 W/(m K) of tunnelling, which was calculated again with the walls' scattering added to the modes' widths. The values by axis within one grain include tunnelling.", "Tunnelling isn't calculated again for the mean values without four-phonon scattering and with one isotope of each element, but is held at 0.16 W/(m K).", "By the fitted force constants, the lowest optical mode at Γ is 37 cm⁻¹, moving the atoms mostly along c, with 100% of its kinetic energy on Te; and the lowest mode of the waves that double the cell, at A, is 23 cm⁻¹, moving the atoms mostly perpendicular to c, with 100% of its kinetic energy on Te. Under 40 cm⁻¹ the fit can be off by tens of cm⁻¹, and can hide a weak instability. A mode can be low because its atoms are heavy, so these shares needn't show which atom is held most loosely.", "A separate calculation of its harmonic spectrum, by frozen waves, found no imaginary mode at its own wavevectors."]}, "run_times": {"this_property": ["Drawing of randomly displaced supercells: 1 s on 4 vCPUs (Intel Xeon).", "r²SCAN+rVV10 single point, 58 runs: from 6 s (30 atoms, 2×2×2 k-mesh) to 22 s (30 atoms, 18 k-points) on 16 vCPUs, summing to 9.3 min.", "r²SCAN+rVV10 single point, 48 runs: from 13 s (20 atoms, 2×2×2 k-mesh) to 25 s (25 atoms, 2×2×2 k-mesh) on 4 vCPUs (AMD EPYC), summing to 14 min.", "r²SCAN DFPT permittivity and Born charges with their ground state (5 atoms, 144 k-points, 704-point k-mesh for the density and further k-points of its own for the field's response): 78 s on 4 vCPUs (AMD EPYC).", "phono3py and FourPhonon, phonon Boltzmann transport with three-phonon scattering and randomly sampled four-phonon processes, after a fit of force constants to given forces (5 atoms, 2,873 three-phonon q-points): 3.7 min on 16 vCPUs (AMD EPYC).", "Together these used 4.5 vCPU-hours."]}}